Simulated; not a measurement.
{"film": "Rh", "face": "Rh(111)", "precursor": "Rh(acac)(cod)", "co_reactants": ["Al(CH3)3"], "abbreviations": {"Hacac": "acetylacetone (enol), C5H8O2", "acac": "acetylacetonate, C5H7O2", "cod": "1,5-cyclooctadiene, C8H12"}, "about": "A calculated cycle of thermal atomic layer deposition (ALD), in growth on one face of the film itself, so it says nothing of nucleation on another material. Its values are calculated, and use a measurement only where they say so. The precursor and the process may never have been tried, and volatility wasn't calculated. * marks an adsorbed species, (g) a gas and (s) a solid. Formulas show which atoms are joined, and no multiple bonds.", "caveat": "In rev-vdW-DF2's tests of this slab with Cl, CO and an adatom, a finer k-mesh than the energies' moved an energy of adsorption by up to 0.01 eV (0.6%), a wider cell (where the site was the same) by 0.04 eV (2.1%), and more held layers by 0.06 eV (3.0%), where the percentages are of those energies' mean size. The clean slab has no moment in rev-vdW-DF2, but r²SCAN+rVV10 has a magnetic state that is 3 meV an atom lower, which isn't used.", "series": ["Thermal ALD on Rh(111) with Al(CH3)3, in which the metal's precursor changes", "Thermal ALD on Rh(111) from Rh(acac)(cod), in which the co-reactant changes", "Thermal ALD from Rh(acac)(cod) and Al(CH3)3, in which the film or its face changes"], "conditions": "Rh(acac)(cod) at 10 Pa for 2 s, then Al(CH3)3 at 100 Pa for 10 s, each followed by 5 s in vacuum. Single Al(CH3)3 units are in equilibrium with larger molecules, which are taken to land as such units with no barrier.", "method": {"slab": "The slab was cut from the crystal at rev-vdW-DF2's lattice (a = 3.811 Å), and is 6.6 Å thick, with its lowest 50% of atoms held.", "dft": "Plane-wave PAW DFT in our DFT code. Each adsorbed fragment and each step was calculated alone on a slab about 11 to 14 Å wide. Learned potentials proposed poses and paths, and rev-vdW-DF2 gave the structures and the adsorbates' harmonic vibrations. r²SCAN+rVV10, optB88-vdW and RPBE are single points on those. optB88-vdW is close kin to rev-vdW-DF2, so their agreement shows little. RPBE has no dispersion, and can leave a molecule unbound on those structures, which acts as a false barrier to its landing, so its kinetics means little for bulky precursors.", "network": "The steps were listed by rule: the loss of each ligand, the scissions of small fragments, chosen transfers of H and of ligands, and the ways to volatile products. A step outside that list may be faster. A metal complex or silane that any of our cycles doses is taken only in the pose in which it lands, even where a step makes it on the face. Some have a form that is lower by 0.2 to about 2 eV, so such a step can be far too slow. A larger ligand breaks down only by the one or two routes that a rough search with the learned potential PET-MAD found easiest, and takes H in one order. That choice matters: for one Ru precursor, adding other cycles' carbon fragments cut the growth 7 to 600 times, and the precursor's own deposition thousands of times. The co-reactant by itself runs on all this cycle's steps, which depend on the precursor's ligands, so its own deposit, and whether growth counts as self-limited, can differ greatly between cycles on one face.", "rates": "Harmonic transition-state theory, on the adsorbates' own modes less a saddle's lowest, with those under 50 cm⁻¹ raised to that, and ideal gases with their full entropy. There's no tunnelling, and equivalent paths count once. Diffusion and a molecule's landing in its adsorbed state are assumed to have no barrier. An atom joins or leaves a solid, with no barrier, as a bare adatom. On a flat face a lone one usually lies well above the solid, so the last ligand may leave more easily at a real step or island. A metal atom can also do so with one of the face's O, as at a kink, and in a further run with one halogen. Either can give etching, which may or may not be real. Where DFT's layers of a compound film's own elements, or of Al or Zn, gather into islands, atoms also pass straight between those and the solids, which can speed etching as well as growth, though a step's values are a lone adatom's. Other atoms first have to leave theirs.", "simulation": "Our own mean-field rate equations, with 15 sites a nm² and nothing fitted to measurements, ran from the clean face for up to 100 cycles. Residues can go on building up for thousands, so even a growth that isn't marked as still changing may later fall, or stop. By-products never return, one with a metal, Si or B but no C or H leaves no faster than its vapour pressure in that functional allows (where it isn't also a reactant, and the calculated solids and 100 Pa of O2 can make it up; RPBE's is often many powers of ten above the others', and can give false etching), and the face keeps its structure. In a cycle, residues stay on top and block the face, and a solid that their chemical potentials favour is only noted. The precursor was also run by itself, on the steps that all its cycles on this face share, and once more with its metal's carbides, nitrides, oxides and phosphides free to grow and one atomic layer of the film within reach. Any carbon of its own can also become graphite, with no barrier, in a third such run, and in no other. In those three its own O, and its N except on a nitride, are crowded as its other fragments are. No other solid has a surface of its own, so the model can miss the growth of an oxide that ends a real window. The cycles ended sooner only where they repeated exactly, or were very slow to integrate. Any others are marked as still changing if their deposit varied by over 5% plus 0.005 atoms a nm² in the last 30, unless they swing. A swing's mean can depend on the time steps. Bare foreign adatoms that are under 1e-20 a site name no solid, unless the face also holds islands of them, or bare carbon chains.", "crowding": "A fragment's binding weakens as in DFT's layers of it, or of one with the same two or more atoms other than H, and steeply beyond the densest, which a small cell can make too sharp for a large ligand. Any other, and NH3, is raised by the layer's spreading pressure times its van der Waals footprint, and if it's volatile by at most its binding. Any attraction in DFT's layers is left out, unless single atoms gather into islands. A gas with a calculated vapour pressure counts as volatile above 1e-4 Pa, a sharp switch that can itself start or stop the growth. Only this cycle's own layers lend their curves, so another cycle on this face may crowd the same fragment differently. A molecule that may lie on top of the layer takes almost no room, so one that evaporates slowly can pile up past a layer. A metal complex's saddle is raised as its reactants are, and any other by the mean of its two sides. There are no hydrogen bonds between unlike species, so NH3 and H2O are hindered too much. In 5678 of our rev-vdW-DF2 calculations of a fragment or a saddle in a layer of another, made after this rule was chosen, the mean rise was 0.52 eV, and 0.80 eV by this rule, whose mean error was 0.50 eV (77% of the rises' mean size). 40% of those layers were of O, CO, Cl or F, and 75% on pure metals. A full layer can jam, since a step's products need their whole size in it, which can give a false lack of growth. Growth can be very sensitive to those sizes: making one residue 7% smaller cut one cycle's a hundredfold, and giving fragments that differ only in H their own sizes, in place of one, moved some onsets by over 200 K, in several functionals alike. The model also assumes that H crowds only H, that bare metal atoms crowd only each other, that a co-reactant's own O, N, halogen, Si, B, Al or Zn species crowd only each other (but for O beside a halide or oxide precursor), and that all the rest crowd each other. In DFT's layers those groups do crowd each other. The assumption stands in for a real layer's defects and for reactions on top of it, so the groups' amounts can add up to more than a real face holds. One further run has a single group. Where a layer was calculated in two cells, and its lone fragment binds more strongly in the wider one than in the narrower, that gain counts as part of the crowding here, also for the fragments that take its curve, and so isn't in the printed steps."}, "checks_against_measurements": ["This model missed our pass mark against published processes (70% of each outcome right, and temperatures within 50 K, better than guessing their median and 75% in order). So did an earlier version, whose cases guided its changes. It ran at its own doses, on flat faces, and is fitted to no case, but wasn't built blind to any. Growth counted, self-limited or not, at any temperature that the paper tried, unless one foreign solid stayed favoured. The figures are rev-vdW-DF2's. Its new cases are too few for a pass. Of 6 processes that grew the metal, it grew it in 3, but all of those are just old cases with one more dose. In 6 that grew an oxide or a nitride, it grew no metal, but nothing else either. For 7 precursors, its temperatures of decomposition were a mean 219 K from the published ones (42% of the absolute temperature; +162 K with its sign), or 120 K (23%; +40 K) if their carbon can become graphite, against 85 K for guessing their median. Many of the published ones are only upper bounds, and one is disputed. On the old cases, which are no test of the changes, it grew the metal in 19 of the 24 that did (RPBE in 4, and rev-vdW-DF2 in 2 if every adsorbate crowds every other), and wrongly in 3 of the 11 that didn't. It was off by 78 K (16%; +58 K) in 18 lowest reported temperatures of growth, against 47 K for guessing, and by 267 K (50%; +255 K) in 8 of decomposition, or 126 K (24%; +37 K) with graphite, against 86 K. Temperatures outside 50 to 650 °C count as those ends, and without graphite 9 of the 15 precursors didn't decompose below 650 °C. Most of the processes that grew the metal burn the ligands of Ru, Rh or Ir, and none confirms the model's growth from a chloride, or of a silicide or an aluminide.", "Against the tabulated enthalpies of 26 whole reactions of 12 precursors (halides, carbonyls and RuO₄), for each molecule of precursor, the mean absolute error was 1.57 eV (47% of the mean size) in rev-vdW-DF2, 1.59 (47%) in r²SCAN+rVV10, 1.94 (57%) in optB88-vdW and 1.76 (52%) in RPBE. Every one was too far uphill in every method, so the methods' spread doesn't show this error. VASP repeated three of them in all but RPBE, and was a further 0.05 to 0.36 eV uphill (2% to 13% of the error). In rev-vdW-DF2, 93 differences between them of over 0.3 eV (5.1 on average) were 15% off, and 95% had the right sign. So rev-vdW-DF2 missed our pass mark (0.5 eV and 15%). For 3 that burn two precursors' ligands, the mean absolute error was 5.53 eV (8.9% of the mean size) in rev-vdW-DF2, 4.46 (7.1%) in r²SCAN+rVV10, 5.67 (9.1%) in optB88-vdW and 4.88 (7.8%) in RPBE. So rev-vdW-DF2 missed our pass mark (the same).", "Against 15 barriers of small molecules on Ru, Rh, Ir and NiAl, derived from measurements (three are those of functionals that match molecular beams, one of them RPBE), the mean absolute error was 0.41 eV (46% of the mean size) in rev-vdW-DF2, 0.50 (55%) in r²SCAN+rVV10, 0.35 (39%) in optB88-vdW and 0.16 (18%) in RPBE. On average rev-vdW-DF2 put the 7 from the gas 0.56 eV (77%) too low, the 5 splittings on the surface 0.29 eV (31%) too low and the 3 recombinations 0.28 eV (22%) too high. In rev-vdW-DF2, 29 differences between them of over 0.2 eV (0.87 on average) were 58% off, and 86% had the right sign. So rev-vdW-DF2 missed our pass mark (0.2 eV and 25%, with differences under 50% off and 85% right in sign). RPBE met it. Trends between faces are barely tested. No measured case had a halogen, a precursor or a large ligand, or was on Mo or a silicide.", "Against 9 binding energies of H, O and small molecules on Ru, Rh and Ir, derived from measurements, the mean absolute error was 0.33 eV (29% of the mean size) in rev-vdW-DF2, 0.49 (43%) in r²SCAN+rVV10, 0.33 (29%) in optB88-vdW and 0.29 (25%) in RPBE. In rev-vdW-DF2, all of them were too strong. RPBE's error is mostly that of NH₃ and two alkanes, which it binds too weakly or not at all. In rev-vdW-DF2, 7 differences between them of over 0.2 eV (0.61 on average) were 25% off, and 100% had the right sign. So rev-vdW-DF2 missed our pass mark (0.2 eV and 25%, with differences under 50% off and 85% right in sign). Trends between faces are barely tested. No measured case had a halogen, a precursor or a large ligand, or was on Mo or a compound."], "this_network": {"fragments": 90, "steps": {"with a saddle": 117, "with no saddle on their lowest proposed path": 1, "with an estimated top": 3}, "layers": 14}, "how_steps_are_given": "Each functional's list is the reaction energy and the barrier (electronic, in eV), and log10 of the rate constant per second at 200, 300 and 400 °C. All are for the bare face, and count from reactants that lie apart, so crowding changes them. A rate is the constant times each reactant's coverage, and a landing's is for one site at its dose's pressure. The bonds and the prefactor are rev-vdW-DF2's, and the prefactor goes with the electronic barrier at 300 °C. The lists of fastest steps rank only scissions, chosen transfers and desorption, and not additions or most other reverse steps, which may be faster.", "cycle": {"simulation": "rev-vdW-DF2's at 400 °C", "outcome": "no growth of Rh, with solid C favoured", "route": "A closed route for one unit of film, which doesn't run at any useful rate. It's pieced together from the commonest steps in any of that simulation's cycles, with a preference for taking up a co-reactant and for ordinary by-products. On balance this route takes up no Al(CH3)3.", "net": {"reaction": "Rh(acac)(cod)(g) → Rh(s) + CH2CO(g) + 5 C2H2(g) + CO(g) + 7/2 H2(g)", "electronic energy, and free energy at 200, 300 and 400 °C with each gas at 1 bar, in eV": {"rev-vdW-DF2": [15.59, 7.02, 5.53, 4.02], "r²SCAN+rVV10": [16.75, 8.18, 6.69, 5.18], "optB88-vdW": [15.23, 6.66, 5.16, 3.66], "RPBE": [13.68, 5.12, 3.62, 2.12]}, "agreement": "The functionals agree on the sign at 300 °C, where they differ by up to 3.07 eV, or 58% of its mean size.", "by_other_methods": {"about": "Enthalpy at 298 K, partly from measurement. The gases and the solid's free atoms are in each method, in Gaussians, with rev-vdW-DF2's vibrations. The atoms condense by their elements' measured enthalpies of sublimation (CRC Handbook, 2000), and a compound forms from its elements in rev-vdW-DF2. It has no spin–orbit coupling, whose lowering of a heavy atom would put deposition further downhill. No rate or simulation uses it. Against the tabulated enthalpies of 12 reductions of gaseous halides and oxides by H₂, the mean absolute error was 0.46 eV (20% of the mean size) in ωB97M-V, 0.55 (23%) in ωB97M(2) and 0.35 (15%) in CCSD(T). So ωB97M-V missed our pass mark (0.5 eV and 15%). On the 26 reactions by which the slabs' methods were checked, the mean absolute error was 0.72 eV (21% of the mean size) in ωB97M-V, 0.85 (25%) in ωB97M(2) and 0.32 (9.4%) in CCSD(T). On the 3 that burn ligands, the mean absolute error was 1.68 eV (2.7% of the mean size) in ωB97M-V, 1.68 (2.7%) in ωB97M(2) and 0.32 (2.1%) in CCSD(T) (on the 1 that gave a value). No scored case had Rh or Ir.", "enthalpy_at_25_°C_eV": {"CCSD(T)": 13.13, "ωB97M-V": 13.2, "ωB97M(2)": 13.61}}}, "doses": [{"dose": "Rh(acac)(cod)", "sum": "Rh(acac)(cod)(g) + CCHCHC* → Rh(s) + CCHCHCHC* + CH2CO(g) + 9/2 C2H2(g) + CO(g) + 7/2 H2(g)", "steps": [{"step": "Rh(acac)(cod)(g) → Rh(acac)(cod)*", "rev-vdW-DF2": [-2.69, 0.0, 3.7, 3.6, 3.6], "r²SCAN+rVV10": [-3.38, 0.0, 3.7, 3.6, 3.6], "optB88-vdW": [-2.74, 0.0, 3.7, 3.6, 3.6], "RPBE": [0.5, 0.5, -8.7, -7.8, -7.1]}, {"step": "Rh(acac)(cod)* → Rh(cod)* + acac*", "rev-vdW-DF2": [0.01, 0.35, 10.0, 10.7, 11.2], "r²SCAN+rVV10": [0.12, 0.48, 8.7, 9.6, 10.3], "optB88-vdW": [0.04, 0.36, 9.9, 10.6, 11.1], "RPBE": [-0.37, 0.08, 12.9, 13.1, 13.1], "bonds_at_the_saddle": "Rh–O 3.06 Å", "log10_prefactor": 13.8}, {"step": "Rh(cod)* → Rh(cyclo[CH2CH2CHCHCH2CHCHCH])* + H*", "rev-vdW-DF2": [0.12, 0.98, 3.3, 4.9, 6.0], "r²SCAN+rVV10": [0.09, 0.9, 4.1, 5.5, 6.6], "optB88-vdW": [0.18, 1.06, 2.4, 4.2, 5.4], "RPBE": [0.2, 1.36, -0.8, 1.5, 3.2], "bonds_at_the_saddle": "C–H 1.18 Å", "log10_prefactor": 13.5}, {"step": "Rh(cyclo[CH2CH2CHCHCH2CHCHCH])* → Rh* + cyclo[CH2CH2CHCHCH2CHCHCH]*", "note": "Its top is the highest of several saddles.", "rev-vdW-DF2": [0.19, 1.14, 1.4, 3.3, 4.5], "r²SCAN+rVV10": [-0.02, 1.01, 2.8, 4.4, 5.5], "optB88-vdW": [0.3, 1.21, 0.6, 2.6, 4.0], "RPBE": [1.02, 1.96, -7.3, -4.0, -1.6], "bonds_at_the_saddle": "Rh–C 2.02 Å", "log10_prefactor": 13.3}, {"step": "cyclo[CH2CH2CHCHCH2CHCHCH]* → cyclo[CH2CHCHCHCH2CHCHCH]* + H*", "rev-vdW-DF2": [-0.43, 0.4, 9.9, 10.5, 10.9], "r²SCAN+rVV10": [-0.5, 0.38, 10.1, 10.6, 11.0], "optB88-vdW": [-0.34, 0.5, 8.9, 9.6, 10.2], "RPBE": [-0.25, 0.55, 8.4, 9.2, 9.8], "bonds_at_the_saddle": "C–H 1.48 Å", "log10_prefactor": 14.0}, {"step": "cyclo[CH2CHCHCHCH2CHCHCH]* → cyclo[CCHCH2CHCHCHCH2CH]* + H*", "rev-vdW-DF2": [0.06, 0.55, 8.6, 9.4, 10.0], "r²SCAN+rVV10": [0.03, 0.55, 8.5, 9.3, 9.9], "optB88-vdW": [0.13, 0.62, 7.8, 8.7, 9.4], "RPBE": [0.11, 0.61, 7.9, 8.8, 9.5], "bonds_at_the_saddle": "C–H 1.62 Å", "log10_prefactor": 14.2}, {"step": "cyclo[CCHCH2CHCHCHCH2CH]* → cyclo[CCCH2CHCHCHCH2CH]* + H*", "rev-vdW-DF2": [-0.12, 0.45, 9.4, 10.1, 10.5], "r²SCAN+rVV10": [-0.14, 0.46, 9.3, 10.0, 10.4], "optB88-vdW": [-0.06, 0.51, 8.8, 9.5, 10.1], "RPBE": [-0.08, 0.5, 8.9, 9.6, 10.1], "bonds_at_the_saddle": "C–H 1.57 Å", "log10_prefactor": 14.0}, {"step": "cyclo[CCCH2CHCHCHCH2CH]* → cyclo[CCCH2CHCHCCH2CH]* + H*", "rev-vdW-DF2": [-0.08, 0.58, 8.2, 9.0, 9.6], "r²SCAN+rVV10": [-0.11, 0.59, 8.0, 8.9, 9.5], "optB88-vdW": [0.08, 0.73, 6.6, 7.7, 8.5], "RPBE": [0.13, 0.79, 6.0, 7.2, 8.1], "bonds_at_the_saddle": "C–H 1.52 Å", "log10_prefactor": 14.1}, {"step": "cyclo[CCCH2CHCHCCH2CH]* → cyclo[CCCH2CHCHCCHCH]* + H*", "rev-vdW-DF2": [-0.29, 0.53, 9.0, 9.7, 10.3], "r²SCAN+rVV10": [-0.36, 0.49, 9.4, 10.1, 10.6], "optB88-vdW": [-0.18, 0.66, 7.6, 8.6, 9.3], "RPBE": [-0.19, 0.64, 7.9, 8.8, 9.5], "bonds_at_the_saddle": "C–H 1.49 Å", "log10_prefactor": 14.4}, {"step": "cyclo[CCCH2CHCHCCHCH]* → cyclo[CCCHCHCCHCHCH]* + H*", "rev-vdW-DF2": [-0.32, 0.69, 7.0, 8.1, 8.8], "r²SCAN+rVV10": [-0.42, 0.64, 7.4, 8.4, 9.2], "optB88-vdW": [-0.28, 0.76, 6.1, 7.4, 8.3], "RPBE": [-0.28, 0.75, 6.2, 7.5, 8.3], "bonds_at_the_saddle": "C–H 1.48 Å", "log10_prefactor": 14.1}, {"step": "cyclo[CCCHCHCCHCHCH]* → CCHCHCHCCHCHC*", "rev-vdW-DF2": [-0.56, 0.98, 3.1, 4.8, 6.1], "r²SCAN+rVV10": [-0.74, 0.96, 3.2, 4.9, 6.2], "optB88-vdW": [-0.52, 1.02, 2.5, 4.4, 5.7], "RPBE": [-0.53, 1.0, 2.8, 4.6, 5.9], "bonds_at_the_saddle": "C–C 1.95 Å", "log10_prefactor": 13.4}, {"step": "acac* → CH3C(O)CHC(CH2)O* + H*", "rev-vdW-DF2": [-0.29, 0.39, 10.5, 11.1, 11.4], "r²SCAN+rVV10": [-0.41, 0.32, 11.2, 11.6, 11.9], "optB88-vdW": [-0.25, 0.46, 9.8, 10.4, 10.9], "RPBE": [-0.26, 0.43, 10.1, 10.7, 11.2], "bonds_at_the_saddle": "C–H 1.42 Å", "log10_prefactor": 14.5}, {"step": "CH3C(O)CHC(CH2)O* → CH2C(O)CHC(CH2)O* + H*", "rev-vdW-DF2": [-0.4, 0.26, 10.7, 10.9, 11.1], "r²SCAN+rVV10": [-0.52, 0.2, 11.3, 11.4, 11.6], "optB88-vdW": [-0.29, 0.39, 9.3, 9.8, 10.2], "RPBE": [-0.12, 0.52, 7.9, 8.7, 9.2], "bonds_at_the_saddle": "C–H 1.44 Å", "log10_prefactor": 13.2}, {"step": "CH2C(O)CHC(CH2)O* → CH2C(O)CHC(CH)O* + H*", "rev-vdW-DF2": [0.54, 1.13, 3.2, 5.1, 6.4], "r²SCAN+rVV10": [0.63, 1.24, 2.0, 4.1, 5.5], "optB88-vdW": [0.62, 1.2, 2.4, 4.4, 5.8], "RPBE": [0.38, 0.99, 4.7, 6.3, 7.4], "bonds_at_the_saddle": "C–H 1.58 Å", "log10_prefactor": 15.0}, {"step": "CH2C(O)CHC(CH)O* → CH2C(O)CHCO* + CH*", "rev-vdW-DF2": [-0.68, 0.52, 7.8, 8.7, 9.4], "r²SCAN+rVV10": [-0.86, 0.52, 7.8, 8.7, 9.4], "optB88-vdW": [-0.59, 0.6, 7.0, 8.1, 8.8], "RPBE": [-0.45, 0.65, 6.4, 7.6, 8.4], "bonds_at_the_saddle": "C–C 1.82 Å", "log10_prefactor": 13.3}, {"step": "CCHCHCHCCHCHC* → CCHCHCHC* + CHCHC*", "rev-vdW-DF2": [0.22, 1.32, 0.3, 2.7, 4.4], "r²SCAN+rVV10": [0.16, 1.37, -0.3, 2.2, 4.0], "optB88-vdW": [0.2, 1.28, 0.7, 3.0, 4.7], "RPBE": [0.06, 1.23, 1.3, 3.5, 5.1], "bonds_at_the_saddle": "C–C 2.01 Å", "log10_prefactor": 14.3}, {"step": "CH2C(O)CHCO* → CH2C(CH)O* + CO*", "rev-vdW-DF2": [-0.26, 0.82, 5.4, 6.9, 7.9], "r²SCAN+rVV10": [-0.28, 0.91, 4.4, 6.1, 7.3], "optB88-vdW": [-0.23, 0.81, 5.5, 7.0, 8.0], "RPBE": [-0.44, 0.6, 7.7, 8.8, 9.6], "bonds_at_the_saddle": "C–C 1.83 Å", "log10_prefactor": 14.1}, {"step": "CH2C(CH)O* → CH2C(C)O* + H*", "rev-vdW-DF2": [-0.1, 0.45, 10.3, 10.9, 11.4], "r²SCAN+rVV10": [-0.17, 0.56, 9.1, 10.0, 10.6], "optB88-vdW": [-0.02, 0.47, 10.1, 10.8, 11.3], "RPBE": [-0.04, 0.23, 12.6, 12.9, 13.1], "bonds_at_the_saddle": "C–H 1.55 Å", "log10_prefactor": 14.9}, {"step": "CH2C(C)O* → CH2CO* + C*", "rev-vdW-DF2": [-0.29, 0.55, 8.4, 9.3, 10.0], "r²SCAN+rVV10": [-0.39, 0.65, 7.3, 8.5, 9.3], "optB88-vdW": [-0.27, 0.54, 8.5, 9.4, 10.1], "RPBE": [-0.27, 0.39, 10.1, 10.8, 11.2], "bonds_at_the_saddle": "C–C 1.99 Å", "log10_prefactor": 14.2}, {"step": "CCHCHC* → CHCHC* + C*", "rev-vdW-DF2": [0.54, 1.53, -2.7, 0.0, 2.0], "r²SCAN+rVV10": [0.39, 1.54, -2.8, 0.0, 1.9], "optB88-vdW": [0.56, 1.56, -3.1, -0.3, 1.7], "RPBE": [0.59, 1.58, -3.3, -0.4, 1.6], "bonds_at_the_saddle": "C–C 2.08 Å", "log10_prefactor": 13.5}, {"step": "CHCHC* → CHC* + CH*", "times": "2", "rev-vdW-DF2": [-0.07, 1.14, 2.0, 4.1, 5.5], "r²SCAN+rVV10": [-0.16, 1.19, 1.5, 3.6, 5.1], "optB88-vdW": [0.0, 1.17, 1.7, 3.8, 5.2], "RPBE": [-0.01, 1.18, 1.6, 3.7, 5.2], "bonds_at_the_saddle": "C–C 2.00 Å", "log10_prefactor": 14.1}, {"step": "CH2CO* → CH2CO(g)", "rev-vdW-DF2": [1.78, 1.78, -0.5, 2.7, 4.9], "r²SCAN+rVV10": [2.08, 2.08, -3.7, 0.0, 2.6], "optB88-vdW": [1.71, 1.71, 0.2, 3.3, 5.4], "RPBE": [0.81, 0.81, 9.8, 11.2, 12.1], "log10_prefactor": 18.3}, {"step": "CHC* + H* → C2H2*", "times": "2", "rev-vdW-DF2": [-0.27, 0.7, 6.0, 7.3, 8.3], "r²SCAN+rVV10": [-0.17, 0.75, 5.4, 6.8, 7.8], "optB88-vdW": [-0.4, 0.7, 6.0, 7.3, 8.3], "RPBE": [-0.39, 0.7, 6.0, 7.3, 8.2], "bonds_at_the_saddle": "C–H 1.61 Å", "log10_prefactor": 13.5}, {"step": "CO* → CO(g)", "rev-vdW-DF2": [2.1, 2.1, -5.7, -1.9, 0.7], "r²SCAN+rVV10": [2.3, 2.3, -7.8, -3.7, -0.8], "optB88-vdW": [2.0, 2.0, -4.6, -1.0, 1.5], "RPBE": [1.58, 1.58, -0.2, 2.7, 4.6], "log10_prefactor": 16.6}, {"step": "C* + H* → CH*", "times": "2", "rev-vdW-DF2": [-0.28, 0.74, 5.5, 6.9, 7.8], "r²SCAN+rVV10": [-0.17, 0.82, 4.7, 6.2, 7.3], "optB88-vdW": [-0.35, 0.74, 5.5, 6.9, 7.9], "RPBE": [-0.37, 0.73, 5.6, 7.0, 8.0], "bonds_at_the_saddle": "C–H 1.61 Å", "log10_prefactor": 13.4}, {"step": "2 CH* → C2H2*", "times": "5/2", "rev-vdW-DF2": [0.46, 1.14, 0.6, 2.8, 4.3], "r²SCAN+rVV10": [0.57, 1.21, -0.1, 2.1, 3.7], "optB88-vdW": [0.4, 1.13, 0.7, 2.9, 4.4], "RPBE": [0.4, 1.13, 0.8, 2.9, 4.4], "bonds_at_the_saddle": "C–C 2.31 Å", "log10_prefactor": 12.8}, {"step": "C2H2* → C2H2(g)", "times": "9/2", "rev-vdW-DF2": [2.86, 2.86, -13.0, -7.8, -4.2], "r²SCAN+rVV10": [3.15, 3.15, -16.1, -10.4, -6.4], "optB88-vdW": [2.71, 2.71, -11.5, -6.6, -3.1], "RPBE": [2.1, 2.1, -5.0, -1.2, 1.5], "log10_prefactor": 17.3}, {"step": "2 H* → H2*, with no saddle by assumption", "times": "7/2", "note": "Many starts of H2* fell apart as they relaxed on the learned potential PET-MAD, so the simulation lets it split and rejoin with no saddle, beside any path that has one. DFT didn't test that.", "reaction_energy_eV": {"rev-vdW-DF2": 0.57, "r²SCAN+rVV10": 0.62, "optB88-vdW": 0.53, "RPBE": 0.53}}, {"step": "H2* → H2(g)", "times": "7/2", "rev-vdW-DF2": [0.47, 0.47, 9.4, 10.2, 10.7], "r²SCAN+rVV10": [0.65, 0.65, 7.4, 8.6, 9.3], "optB88-vdW": [0.39, 0.39, 10.3, 10.9, 11.3], "RPBE": [0.22, 0.22, 12.0, 12.3, 12.6], "log10_prefactor": 14.3}, {"step": "Rh* → Rh(s)", "reaction_energy_eV": {"rev-vdW-DF2": -1.55, "r²SCAN+rVV10": -1.62, "optB88-vdW": -1.47, "RPBE": -1.36}}]}, {"dose": "Al(CH3)3", "sum": "CCHCHCHC* → CCHCHC* + 1/2 C2H2(g)", "steps": [{"step": "CCHCHCHCCHCHC* → CHCHCHC* + CCHCHC*", "rev-vdW-DF2": [0.26, 1.37, -0.4, 2.1, 3.9], "r²SCAN+rVV10": [0.2, 1.45, -1.3, 1.3, 3.2], "optB88-vdW": [0.35, 1.34, -0.1, 2.3, 4.1], "RPBE": [0.24, 1.23, 1.1, 3.3, 4.9], "bonds_at_the_saddle": "C–C 1.98 Å", "log10_prefactor": 14.1}, {"step": "CHCHCHC* → CCHCHC* + H*", "rev-vdW-DF2": [-0.25, 0.33, 10.8, 11.2, 11.5], "r²SCAN+rVV10": [-0.31, 0.3, 11.0, 11.4, 11.7], "optB88-vdW": [-0.21, 0.38, 10.2, 10.7, 11.1], "RPBE": [-0.23, 0.36, 10.4, 10.9, 11.3], "bonds_at_the_saddle": "C–H 1.57 Å", "log10_prefactor": 14.1}, {"step": "CCHCHC* → CHCHC* + C*", "values": "as above"}, {"step": "CCHCHCHC* + CHCHC* → CCHCHCHCCHCHC*", "rev-vdW-DF2": [-0.22, 1.1, 1.2, 3.2, 4.7], "r²SCAN+rVV10": [-0.16, 1.21, -0.1, 2.2, 3.8], "optB88-vdW": [-0.2, 1.08, 1.4, 3.4, 4.8], "RPBE": [-0.06, 1.16, 0.5, 2.7, 4.2], "bonds_at_the_saddle": "C–C 2.01 Å", "log10_prefactor": 12.9}, {"step": "C* + H* → CH*", "values": "as above"}, {"step": "2 CH* → C2H2*", "times": "1/2", "values": "as above"}, {"step": "C2H2* → C2H2(g)", "times": "1/2", "values": "as above"}]}]}, "competing_reactions": {"fastest_steps_of_each_reactant_and_ligand": {"Rh(acac)(cod)*": [{"step": "Rh(acac)(cod)* → Rh(cod)* + acac*", "values": "as above"}, {"step": "Rh(acac)(cod)* → Rh(CH3C(O)CHC(CH2)O)(cod)* + H*", "rev-vdW-DF2": [-0.3, 0.44, 9.5, 10.1, 10.5], "r²SCAN+rVV10": [-0.43, 0.38, 10.1, 10.6, 11.0], "optB88-vdW": [-0.22, 0.55, 8.4, 9.2, 9.8], "RPBE": [-0.17, 0.55, 8.3, 9.1, 9.7], "bonds_at_the_saddle": "C–H 1.40 Å", "log10_prefactor": 14.0}, {"step": "Rh(acac)(cod)* → Rh(cyclo[CH2CH2CHCHCH2CHCHCH])(acac)* + H*", "rev-vdW-DF2": [-0.28, 0.74, 6.5, 7.6, 8.4], "r²SCAN+rVV10": [-0.43, 0.71, 6.8, 7.8, 8.6], "optB88-vdW": [-0.13, 0.89, 4.9, 6.2, 7.2], "RPBE": [0.23, 1.06, 3.1, 4.8, 6.0], "bonds_at_the_saddle": "C–H 1.54 Å", "log10_prefactor": 14.1}, {"step": "Rh(acac)(cod)* → Rh(acac)(cod)(g)", "rev-vdW-DF2": [2.69, 2.69, -8.6, -3.6, -0.1], "r²SCAN+rVV10": [3.38, 3.38, -16.0, -9.6, -5.2], "optB88-vdW": [2.74, 2.74, -9.2, -4.1, -0.5], "RPBE": [-0.5, 0.0, 13.0, 13.1, 13.1], "log10_prefactor": 20.0}], "Al(CH3)3*": [{"step": "Al(CH3)3* → Al(CH3)2* + CH3*", "rev-vdW-DF2": [-0.24, 0.0, 12.2, 12.2, 12.2], "r²SCAN+rVV10": [-0.24, 0.01, 12.2, 12.2, 12.2], "optB88-vdW": [-0.15, 0.01, 12.2, 12.2, 12.2], "RPBE": [-0.15, 0.02, 12.1, 12.1, 12.1], "bonds_at_the_saddle": "Al–C 2.46 Å", "log10_prefactor": 12.3}, {"step": "Al(CH3)3* → Al(CH3)3(g)", "rev-vdW-DF2": [2.23, 2.23, -5.2, -1.2, 1.6], "r²SCAN+rVV10": [2.65, 2.65, -9.7, -4.9, -1.6], "optB88-vdW": [2.16, 2.16, -4.5, -0.6, 2.1], "RPBE": [0.86, 0.86, 9.3, 10.8, 11.8], "log10_prefactor": 18.4}], "acac*": [{"step": "acac* → CH3C(O)CHC(CH2)O* + H*", "values": "as above"}], "cod*": [{"step": "cod* → cyclo[CH2CH2CHCHCH2CHCHCH]* + H*", "rev-vdW-DF2": [-0.63, 0.23, 11.5, 11.7, 11.9], "r²SCAN+rVV10": [-0.7, 0.22, 11.5, 11.7, 11.9], "optB88-vdW": [-0.54, 0.31, 10.6, 11.0, 11.3], "RPBE": [-0.46, 0.35, 10.1, 10.6, 11.0], "bonds_at_the_saddle": "C–H 1.33 Å", "log10_prefactor": 13.7}, {"step": "cod* → cod(g)", "rev-vdW-DF2": [2.06, 2.06, -3.5, 0.4, 3.1], "r²SCAN+rVV10": [2.57, 2.57, -9.0, -4.1, -0.8], "optB88-vdW": [1.95, 1.95, -2.3, 1.3, 3.9], "RPBE": [-0.06, 0.0, 13.0, 13.1, 13.1], "log10_prefactor": 18.5}], "CH3*": [{"step": "CH3* → CH2* + H*", "rev-vdW-DF2": [-0.18, 0.41, 9.6, 10.2, 10.6], "r²SCAN+rVV10": [-0.23, 0.41, 9.6, 10.2, 10.6], "optB88-vdW": [-0.12, 0.46, 9.1, 9.7, 10.2], "RPBE": [-0.14, 0.44, 9.2, 9.9, 10.4], "bonds_at_the_saddle": "C–H 1.58 Å", "log10_prefactor": 13.8}, {"step": "CH3* → CH3(g)", "rev-vdW-DF2": [2.13, 2.13, -5.7, -1.8, 0.8], "r²SCAN+rVV10": [2.13, 2.13, -5.7, -1.8, 0.8], "optB88-vdW": [1.99, 1.99, -4.2, -0.6, 1.9], "RPBE": [1.41, 1.41, 2.0, 4.5, 6.2], "log10_prefactor": 16.9}]}, "the_precursor_alone": {"about": "One dose and purge of the precursor on the clean face at 400 °C, in rev-vdW-DF2's simulation.", "gases_given_off_less_taken_up_per_nm2": {"H2(g)": 11, "CO(g)": 3.3, "Rh(acac)(cod)(g)": -1.7}, "left_on_each_nm2": {"CCHCHC*": 2.9, "CCHCHCHC*": 1.4}, "one_of_its_routes": "Rh(acac)(cod)(g) → Rh(s) + CCHCHCHC* + 3/2 CCHCHC* + 2 CO(g) + 13/2 H2(g)", "steps": [{"step": "Rh(acac)(cod)(g) → Rh(acac)(cod)*", "values": "as above"}, {"step": "Rh(acac)(cod)* → Rh(cod)* + acac*", "values": "as above"}, {"step": "Rh(cod)* → Rh(cyclo[CH2CH2CHCHCH2CHCHCH])* + H*", "values": "as above"}, {"step": "Rh(cyclo[CH2CH2CHCHCH2CHCHCH])* → Rh* + cyclo[CH2CH2CHCHCH2CHCHCH]*", "values": "as above"}, {"step": "cyclo[CH2CH2CHCHCH2CHCHCH]* → cyclo[CH2CHCHCHCH2CHCHCH]* + H*", "values": "as above"}, {"step": "cyclo[CH2CHCHCHCH2CHCHCH]* → cyclo[CCHCH2CHCHCHCH2CH]* + H*", "values": "as above"}, {"step": "cyclo[CCHCH2CHCHCHCH2CH]* → cyclo[CCCH2CHCHCHCH2CH]* + H*", "values": "as above"}, {"step": "cyclo[CCCH2CHCHCHCH2CH]* → cyclo[CCCH2CHCHCCH2CH]* + H*", "values": "as above"}, {"step": "cyclo[CCCH2CHCHCCH2CH]* → cyclo[CCCH2CHCHCCHCH]* + H*", "values": "as above"}, {"step": "cyclo[CCCH2CHCHCCHCH]* → cyclo[CCCHCHCCHCHCH]* + H*", "values": "as above"}, {"step": "cyclo[CCCHCHCCHCHCH]* → CCHCHCHCCHCHC*", "values": "as above"}, {"step": "acac* → CH3C(O)CHC(CH2)O* + H*", "values": "as above"}, {"step": "CH3C(O)CHC(CH2)O* → CH2C(O)CHC(CH2)O* + H*", "values": "as above"}, {"step": "CH2C(O)CHC(CH2)O* → CH2C(O)CHC(CH)O* + H*", "values": "as above"}, {"step": "CH2C(O)CHC(CH)O* → CH2C(O)CHCO* + CH*", "values": "as above"}, {"step": "CCHCHCHCCHCHC* → CCHCHCHC* + CHCHC*", "values": "as above"}, {"step": "CH2C(O)CHCO* → CH2C(CH)O* + CO*", "values": "as above"}, {"step": "CH2C(CH)O* → CH2C(C)O* + H*", "values": "as above"}, {"step": "CH2C(C)O* → CH2CO* + C*", "values": "as above"}, {"step": "CH2CO* → CHCO* + H*", "rev-vdW-DF2": [-0.17, 0.5, 9.6, 10.3, 10.8], "r²SCAN+rVV10": [-0.14, 0.56, 8.9, 9.7, 10.3], "optB88-vdW": [-0.12, 0.55, 9.0, 9.8, 10.4], "RPBE": [-0.26, 0.4, 10.6, 11.2, 11.6], "bonds_at_the_saddle": "C–H 1.54 Å", "log10_prefactor": 14.7}, {"step": "CHCO* → CO* + CH*", "rev-vdW-DF2": [-1.19, 0.24, 11.0, 11.4, 11.7], "r²SCAN+rVV10": [-1.33, 0.2, 11.4, 11.8, 12.0], "optB88-vdW": [-1.13, 0.32, 10.1, 10.7, 11.0], "RPBE": [-1.11, 0.31, 10.2, 10.8, 11.1], "bonds_at_the_saddle": "C–C 1.59 Å", "log10_prefactor": 13.5}, {"step": "CO* → CO(g)", "times": "2", "values": "as above"}, {"step": "2 CH* → C2H2*", "times": "1/2", "values": "as above"}, {"step": "C2H2* → CHC* + H*", "times": "1/2", "rev-vdW-DF2": [0.27, 0.97, 4.6, 6.2, 7.3], "r²SCAN+rVV10": [0.17, 0.93, 5.1, 6.6, 7.7], "optB88-vdW": [0.4, 1.09, 3.3, 5.1, 6.4], "RPBE": [0.39, 1.09, 3.3, 5.1, 6.4], "bonds_at_the_saddle": "C–H 1.61 Å", "log10_prefactor": 14.7}, {"step": "CHC* + CH* → CHCHC*", "times": "1/2", "rev-vdW-DF2": [0.07, 1.21, 0.1, 2.3, 3.9], "r²SCAN+rVV10": [0.16, 1.35, -1.4, 1.2, 2.9], "optB88-vdW": [0.0, 1.17, 0.5, 2.7, 4.2], "RPBE": [0.01, 1.19, 0.3, 2.5, 4.1], "bonds_at_the_saddle": "C–C 2.00 Å", "log10_prefactor": 13.0}, {"step": "CHCHC* + CH* → CHCHCHC*", "times": "1/2", "rev-vdW-DF2": [0.0, 0.92, 3.0, 4.7, 5.9], "r²SCAN+rVV10": [0.09, 1.05, 1.6, 3.6, 5.0], "optB88-vdW": [0.0, 0.94, 2.7, 4.5, 5.7], "RPBE": [0.01, 0.95, 2.7, 4.5, 5.7], "bonds_at_the_saddle": "C–C 1.94 Å", "log10_prefactor": 12.8}, {"step": "CHCHCHC* → CCHCHC* + H*", "times": "1/2", "values": "as above"}, {"step": "CHCHC* + C* → CCHCHC*", "rev-vdW-DF2": [-0.54, 0.99, 2.3, 4.2, 5.5], "r²SCAN+rVV10": [-0.39, 1.15, 0.7, 2.8, 4.3], "optB88-vdW": [-0.56, 1.0, 2.2, 4.1, 5.4], "RPBE": [-0.59, 0.99, 2.4, 4.2, 5.5], "bonds_at_the_saddle": "C–C 2.08 Å", "log10_prefactor": 12.9}, {"step": "2 H* → H2*, with no saddle by assumption", "times": "13/2", "values": "as above"}, {"step": "H2* → H2(g)", "times": "13/2", "values": "as above"}, {"step": "Rh* → Rh(s)", "values": "as above"}]}, "by_thermodynamics": {"about": "Each reactant's most favourable overall reaction by itself or with the film, whatever its rate, among the calculated solids and this network's gases, by rev-vdW-DF2's free energy at 300 °C.", "Rh(acac)(cod)": {"reaction": "Rh(acac)(cod)(g) → Rh(s) + 29/4 C(s) + CO2(g) + 19/4 CH4(g)", "electronic energy, and free energy at 200, 300 and 400 °C with each gas at 1 bar, in eV": {"rev-vdW-DF2": [-4.42, -7.87, -8.51, -9.13], "r²SCAN+rVV10": [-4.42, -7.87, -8.51, -9.14], "optB88-vdW": [-4.48, -7.93, -8.57, -9.19], "RPBE": [-4.36, -7.81, -8.45, -9.07]}, "agreement": "The functionals agree on the sign at 300 °C, where they differ by up to 0.12 eV, or 1% of its mean size."}, "Al(CH3)3": {"reaction": "Rh(s) + Al(CH3)3(g) → RhAl(s) + 3/4 C(s) + 9/4 CH4(g)", "electronic energy, and free energy at 200, 300 and 400 °C with each gas at 1 bar, in eV": {"rev-vdW-DF2": [-3.41, -3.72, -3.79, -3.85], "r²SCAN+rVV10": [-3.62, -3.93, -4.0, -4.06], "optB88-vdW": [-3.25, -3.56, -3.63, -3.69], "RPBE": [-3.27, -3.58, -3.65, -3.71]}, "agreement": "The functionals agree on the sign at 300 °C, where they differ by up to 0.37 eV, or 10% of its mean size."}}, "decomposition_in_the_gas": {"method": "Single points in Gaussian bases in our DFT code, on PBE0-D3(BJ) structures, for the single steps that a search with the learned potential OrbMol-v2 found likeliest. Saddles have transition-state theory's rates, and bonds that break without one a ceiling, from rejoining at every collision. The rates are for 10 Pa of the vapour in 100 Pa of N2, and are forward ones alone, so less is lost where the products rejoin. Surfaces, chains and routes of several steps aren't counted, and can be far faster. Against 5 measured rates of silanes' and aluminium alkyls' eliminations at high pressure, the rates were off by a mean factor of 18.1 in ωB97M-V, 19.8 in PBE0-D3(BJ) and 86.0 in r²SCAN-D4. As free-energy barriers, in ωB97M-V, 8 differences between them of over 0.2 eV (0.68 on average) were 29% off, and 100% had the right sign. So ωB97M-V missed our pass mark (tenfold, with differences under 50% off and 85% right in sign). No transition metal's rate was checked, nor the slowing at low pressure. These rates aren't in the simulation.", "Rh(acac)(cod)": {"fastest_at_400_°C": "Rh(acac)(cod) → Rh(CH3)(cod) + CH3C(O)CHCO", "doubts": ["A cyclic diene can pass its hydrogens to the metal and on to another ligand, or lose them as H2, in several steps, which the total lacks."], "log10 of a ceiling on the calculated channels' forward rate per second at 200, 300 and 400 °C": {"ωB97M-V": [-12.1, -6.2, -2.0], "PBE0-D3(BJ)": [-12.2, -6.2, -2.1], "r²SCAN-D4": [-12.0, -6.1, -1.9], "ωB97M(2)": [-13.1, -7.0, -2.7], "CCSD(T)": [-12.6, -6.6, -2.4]}}, "Al(CH3)3": {"fastest_at_400_°C": "Al(CH3)3 → Al(CH3)2 + CH3", "log10 of a ceiling on the calculated channels' forward rate per second at 200, 300 and 400 °C": {"ωB97M-V": [-21.6, -14.8, -9.9], "PBE0-D3(BJ)": [-18.9, -12.6, -8.1], "r²SCAN-D4": [-17.6, -11.4, -7.1], "ωB97M(2)": [-21.1, -14.3, -9.6], "CCSD(T)": [-20.3, -13.7, -9.0]}}}}, "simulated_growth": {"about": "Simulated every 25 °C. Growth is the metal's atoms a nm² in the last cycle, and counts from 0.15. It's unlimited, as in chemical vapour deposition, if it's over 30 or if a dose of the precursor by itself still deposits over a quarter as much after 200 to 1,900 s of it, on the shared steps, which lack any traps or routes that this cycle's add. That deposit may then still be changing, by tenfold or more. What one reactant deposits otherwise is named at about that share, and etching is a net loss of the metal. Such rates assume an endless supply of gas. Self-limited growth needn't be saturated, since the cycle may clear the residues that stop a reactant by itself. A window is where growth is self-limited, the metal's share of the deposit is within 9 at.% of the film's, the precursor doesn't go on depositing with its residues, and no foreign solid is named. One is named only if it's favoured at the end of every dose (in unlimited growth, of the precursor's), among the elements and the incomplete set of compounds, nearly all binary, that were calculated. The face also has to hold over one atom a nm² of each of its foreign elements, even if only in whole ligands, so a solid may be favoured within a window too. Of several, the one that gains most for each of its atoms is named, though another may be more stable. All four functionals put every checked deposition from a halide, a carbonyl or RuO4 too far uphill, by about half of its enthalpy's mean size, so a lack of growth, or etching, may be false even where they agree.", "doubt": "The precursor's carbon has no sink in the model's main runs, so any that stays shuts the face, and limits the growth by assumption. A lack of deposition by the precursor alone, or a window's upper end, is therefore no sign that it's stable. In the other limit, if its carbon can also become graphite with no barrier, which may be too easy, the precursor alone first goes on depositing at 375 °C in rev-vdW-DF2. Only bare C atoms and chains become graphite, so any other fragments can jam the face, and delay that by over 100 K.", "rev-vdW-DF2": {"outcomes": {"50 to 500 °C": "no growth of Rh, with solid C favoured", "525 °C": "no growth of Rh, with solid C favoured; the co-reactant by itself, from the clean face, goes on depositing its own metal", "550 to 650 °C": "the cycles deposit an excess of the co-reactant's metal, with solid C favoured; the co-reactant by itself, from the clean face, goes on depositing its own metal"}, "°C": [100, 150, 200, 250, 300, 350, 400], "Rh in a cycle": [0, 0, 0, 0, 0, 0, 0], "Rh from the precursor alone, with no sink for its carbon": [0, 0, 0, 0, 0, 0, 0], "Rh from the precursor alone, if its residues can form solids, and its carbon graphite, with no barrier": [0, 0, 0, 0, 0, 0, 2.6], "still_changing_in_the_last_cycle": "525 °C", "C left in broken ligands by its first dose": [12, 18, 19, 18, 18, 18, 18], "at_400_°C_where_the_cycles_give_no_growth": {"left_on_each_nm2": {"Al*": 14, "Al(CH3)*": 8.5, "CCHCHCHCCHCHC*": 1.8, "CCHCHCHC*": 1.6}}}, "r²SCAN+rVV10": {"outcomes": {"50 to 475 °C": "no growth of Rh, with solid C favoured", "500 to 525 °C": "no growth of Rh, with solid C favoured; the co-reactant by itself, from the clean face, goes on depositing its own metal", "550 to 650 °C": "the cycles deposit an excess of the co-reactant's metal, with solid C favoured; the co-reactant by itself, from the clean face, goes on depositing its own metal"}, "°C": [100, 150, 200, 250, 300, 350, 400], "Rh in a cycle": [0, 0, 0, 0, 0, 0, 0], "Rh from the precursor alone, with no sink for its carbon": [0, 0, 0, 0, 0, 0, 0], "Rh from the precursor alone, if its residues can form solids, and its carbon graphite, with no barrier": [0.0059, 0, 0, 0, 0, 0, 2.4], "still_changing_in_the_last_cycle": "525 °C", "C left in broken ligands by its first dose": [17, 18, 18, 18, 18, 18, 18], "at_400_°C_where_the_cycles_give_no_growth": {"left_on_each_nm2": {"Al*": 16, "Al(CH3)*": 8.9, "CCHCHCHCCHCHC*": 1.6, "CCHCHCHC*": 1.4}}}, "optB88-vdW": {"outcomes": {"50 to 500 °C": "no growth of Rh, with solid C favoured", "525 °C": "no growth of Rh, with solid C favoured; the co-reactant by itself, from the clean face, goes on depositing its own metal", "550 to 650 °C": "the cycles deposit an excess of the co-reactant's metal, with solid C favoured; the co-reactant by itself, from the clean face, goes on depositing its own metal"}, "°C": [100, 150, 200, 250, 300, 350, 400], "Rh in a cycle": [0, 0, 0, 0, 0, 0, 0], "Rh from the precursor alone, with no sink for its carbon": [0.018, 0, 0, 0, 0, 0, 0], "Rh from the precursor alone, if its residues can form solids, and its carbon graphite, with no barrier": [0.021, 0, 0, 0, 0, 0, 0], "C left in broken ligands by its first dose": [14, 17, 22, 21, 20, 20, 19], "at_400_°C_where_the_cycles_give_no_growth": {"left_on_each_nm2": {"Al*": 14, "Al(CH3)*": 8.4, "CCHCHCHCCHCHC*": 2.5, "CCHCHCHC*": 1.1}}}, "RPBE": {"outcomes": {"50 to 475 °C": "no growth of Rh, with solid C favoured", "500 °C": "the cycles deposit an excess of the co-reactant's metal, with solid RhAl favoured", "525 to 650 °C": "the cycles deposit an excess of the co-reactant's metal, with solid RhAl favoured; the co-reactant by itself, from the clean face, goes on depositing its own metal"}, "°C": [100, 150, 200, 250, 300, 350, 400], "Rh in a cycle": [0, 0, 0, 0, 0, 0, 0], "Rh from the precursor alone, with no sink for its carbon": [0, 0, 0, 0, 0, 0, 0], "Rh from the precursor alone, if its residues can form solids, and its carbon graphite, with no barrier": [0, 0, 0, 0, 0, 0, 0], "C left in broken ligands by its first dose": [0, 0, 0, 0, 0, 0, 0], "at_400_°C_where_the_cycles_give_no_growth": {"left_on_each_nm2": {"Al*": 12, "Al(CH3)*": 6.8, "CCHCHC*": 3.9, "CCHCHCHC*": 0.43}}}, "rev-vdW-DF2, if every adsorbate crowds every other": {"50 to 550 °C": "no growth of Rh, with solid C favoured", "575 to 650 °C": "no growth of Rh, with solid RhAl favoured"}}, "one_simulated_cycle": {"about": "Cycle 100 of rev-vdW-DF2's simulation at 400 °C, on each nm². Only the largest amounts are given.", "doses": [{"dose": "Rh(acac)(cod)", "gases_given_off_less_taken_up": {}, "left_after_its_purge": {"Al*": 14, "Al(CH3)*": 8.5, "CCHCHCHCCHCHC*": 1.8, "CCHCHCHC*": 1.6, "CCHCHC*": 0.65}}, {"dose": "Al(CH3)3", "gases_given_off_less_taken_up": {"H2(g)": 0.0067, "Al(CH3)3(g)": -0.0055, "CH3(g)": 0.0054}, "left_after_its_purge": {"Al*": 14, "Al(CH3)*": 8.5, "CCHCHCHCCHCHC*": 1.8, "CCHCHCHC*": 1.6, "CCHCHC*": 0.65}}], "atoms_still_piling_up_in_each_cycle": {"Al": 0.0055}}, "simulated_window_up_to_400_°C": {"rev-vdW-DF2": "none", "r²SCAN+rVV10": "none", "optB88-vdW": "none", "RPBE": "none", "agreement": "No functional has one.", "rev-vdW-DF2, if every adsorbate crowds every other": "none"}}